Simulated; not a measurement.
{"formula": "CaFe6Al6", "space_group": "Immm", "property": "a calculation that gave no result", "of": {"calculation": "magnetocrystalline anisotropy", "settings": {"functional": "r2SCAN", "self-consistent": false}}, "method": {"name": "magnetocrystalline anisotropy, for the crystal as relaxed in r²SCAN", "program": "dft"}, "notes": ["The remaining notes are on the crystal's structure and ground state.", "r²SCAN puts the magnetic metals Cr, Fe and Co too low in energy beside many of their compounds, so one that has been made can seem unstable, most of all where that element is among its competing phases.", "r²SCAN can give a metal moments that are too large, or that the real one lacks, and can choose the wrong order."], "structure": {"cell": {"a": 4.977, "b": 8.593, "c": 8.639}, "sites": [["Ca", "2a", 0, 0, 0], ["Fe", "4h", 0, 0.2571, 0.5], ["Fe", "8k", 0.25, 0.25, 0.25], ["Al", "4g", 0, 0.3339, 0], ["Al", "4i", 0, 0, 0.3461], ["Al", "4j", 0.5, 0, 0.1931]], "relaxed_in": "r²SCAN", "starting_structure": "a calculated one from the Alexandria database"}, "ground_state": {"method": "r²SCAN", "program": "dft", "energy_above_hull_meV_per_atom": 31, "magnetic_order": "ferromagnetic"}, "notes_on_the_results": {"notes": ["The anisotropy is not settled, since the spins' response to spin–orbit coupling comes out unstable. An unstable response may be the method's fault, or the calculated collinear order may be no minimum."]}, "run_times": {"this_calculation": ["r²SCAN single point with force-theorem magnetic anisotropy, stopped by an error, 3 runs (13 atoms, 324 k-points, spin-polarised): 48 to 96 s each on 16 vCPUs (AMD EPYC), summing to 3.4 min."]}}